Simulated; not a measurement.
{"formula": "In2WO6", "space_group": "P2_12_12_1", "property": "band gap under pressure", "method": {"name": "r²SCAN, from cells of slightly less and more volume with the shape and atoms relaxed, at 0 K", "program": "dft", "known_error": "In our tests of r²SCAN on nine mostly stiff crystals without moments, the gap's dE/d ln V was on average 1.0 eV from the measured one and its dE/dP 7 meV per GPa, though a soft crystal's error per GPa can be many times that."}, "notes": ["The slopes leave out spin–orbit coupling, which can change them.", "The remaining notes are on the crystal's structure and ground state.", "In a wide-gap oxide of Ti, V, Nb, Ta, Mo or W, the gap in r²SCAN is typically 0 to 15% below the measured edge of absorption, by our tests."], "values": {"gap_slope_with_pressure_meV_per_GPa": 17.9, "gap_slope_with_log_volume_eV": -2.95, "least_direct_gap_slope_with_log_volume_eV": -2.95, "hydrostatic_bulk_modulus_GPa": 165}, "structure": {"cell": {"a": 4.83, "b": 8.922, "c": 20.536}, "sites": [["In", "4a", -0.001, 0.1873, 0.2004], ["In", "4a", 0.002, 0.2103, 0.9334], ["In", "4a", 0.0058, 0.6435, 0.8286], ["In", "4a", 0.0035, 0.629, 0.0617], ["W", "4a", 0.0063, 0.9962, 0.8118], ["W", "4a", 0.0055, 0.9942, 0.0605], ["O", "4a", 0.21, 0.3326, 0.4061], ["O", "4a", 0.2177, 0.64, 0.3914], ["O", "4a", 0.2165, 0.347, 0.6447], ["O", "4a", 0.2283, 0.5225, 0.5135], ["O", "4a", 0.2235, 0.6545, 0.6528], ["O", "4a", 0.2231, 0.4893, 0.7645], ["O", "4a", 0.2269, 0.1388, 0.7652], ["O", "4a", 0.225, 0.0176, 0.1378], ["O", "4a", 0.2284, 0.8323, 0.7821], ["O", "4a", 0.2303, 0.0212, 0.8882], ["O", "4a", 0.2241, 0.1483, 0.0192], ["O", "4a", 0.229, 0.8424, 0.0244]], "relaxed_in": "r²SCAN", "starting_structure": "a calculated one from the Materials Project"}, "ground_state": {"method": "r²SCAN", "program": "dft", "energy_above_hull_meV_per_atom": 8, "band_gap_eV": 3.2, "band_gap_with_spin_orbit_eV": 3.16, "magnetic_order": "none"}, "notes_on_the_results": {"notes": ["With 2% less and more volume (steps of 0.02 in ln V), and the shape and atoms relaxed, the pressure changes by +3.44 and −3.16 GPa, which is a bulk modulus of 165 GPa. Each 1% of volume changes a by 0.46%, b by 0.28% and c by 0.26%.", "The r²SCAN gap changes by +57 meV when squeezed and by −61 meV when stretched, so dE/d ln V is −2.95 eV and dE/dP is 17.9 meV per GPa.", "The gap stays direct, so the least direct gap has nearly the same slope.", "The remaining notes are on the crystal's structure and ground state.", "The crystal lies 8 meV per atom above another structure of this formula, one built by analogy with a form of Fe₂WO₆, in space group Pbcn."]}, "run_times": {"this_property": ["r²SCAN relaxation in a fixed cell, 6 runs (72 atoms, 60 k-points): from 58 s (3 steps) to 6.7 min (5 steps) on 16 vCPUs, summing to 19 min.", "r²SCAN single point with band energies, 3 runs (72 atoms, 12 k-points): from 55 s (bands at 31 k-points) to 84 s (bands at 24 k-points) on 16 vCPUs (Intel Xeon), summing to 3.3 min.", "Together these used 5.9 vCPU-hours."]}}